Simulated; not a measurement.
{"formula": "NaBa3Eu3Si6O20", "space_group": "Ama2", "property": "orbital make-up of the electronic states", "method": {"name": "r²SCAN, with Löwdin's projections of the states", "program": "our DFT code", "known_error": "In our tests on 61 crystals, our DFT code and VASP agreed within 0.05 eV on a centre and 1 point on a share nine times in ten, but another choice of orbitals often changes a share by 10 to 60% of itself, and typically moves a centre by 0.1 eV, or by 0.3 for an early metal's d and 0.7 for a metal's p."}, "notes": ["Our DFT code projects the states on free atoms' orbitals, made orthogonal by Löwdin's method, and our own script averages over energy, so counts and shares are approximate.", "A shell's centre is the mean energy of the middle 80% of its filled states, over all its element's atoms, and its marks are the means around their 10% and 90% points. Its count includes its share of the bonds, so a formally empty shell has one too.", "What a shell has below the lowest energy that is counted, as in the 2s bands of N, O and F, is left out, so its count can be short.", "Energies are from the valence-band top, and states are counted down to −12 eV, or −17 for Ba 5p. A shell may have gaps between its marks, so its centre is a mean and needn't be a level. Weight in a distant band can pull a mark far out, and the centre too.", "The shares of the highest filled and the lowest empty state are means over any states that are degenerate with them. Those within 0.3 eV can differ, since a flatter band nearby can outweigh that state.", "The rest of the states lies in shells that aren't named, such as most elements' outer s, or in no orbital, as between the atoms. Most metals' empty p shells aren't projected on, so their neighbours' counts and shares take in part of that weight.", "The empty d shell of Ba is projected on for the shares, and not for the counts.", "The d shells of Ba and Eu are wide enough to take in part of the neighbours' states, so their weight in the filled states can be too high.", "These states are calculated without spin–orbit coupling, which would split Ba 5p and Eu 4f.", "The remaining notes are on the crystal's structure and ground state.", "r²SCAN puts Eu's filled 4f levels too high, which narrows the gap of a compound of divalent Eu or closes it, and its volume can be 5% too small. It also binds trivalent Eu too weakly, by about 0.6 eV for each Eu atom beyond its usual error, in our test against measurement.", "Beside the open 4f shell of trivalent Ce, Eu or Yb, the gap in r²SCAN usually opens at the 4f levels, and was 4 to 8 times too narrow in our tests on five oxides.", "r²SCAN can choose the wrong magnetic order, or give one to a crystal that really has none."], "caution": "The crystal's structure or ground state is in some doubt; see the notes after the results.", "values": {"filled_shells": {"Ba 5p": {"electrons_per_atom": 5.9, "centre_eV": -10.65, "lower_mark_eV": -10.8, "upper_mark_eV": -9.6}, "Eu 5d": {"electrons_per_atom": 1.1, "centre_eV": -3.05, "lower_mark_eV": -5.1, "upper_mark_eV": -1.3}, "Eu 4f": {"electrons_per_atom": 6.2, "centre_eV": -0.9, "lower_mark_eV": -1.8, "upper_mark_eV": -0.2}, "Si 3p": {"electrons_per_atom": 0.9, "centre_eV": -4.37, "lower_mark_eV": -7.2, "upper_mark_eV": -2.3}, "O 2p": {"electrons_per_atom": 5.1, "centre_eV": -2.67, "lower_mark_eV": -5.6, "upper_mark_eV": -1.0}}, "shares_within_0.3_eV_of_the_valence_band_top_percent": {"Eu 4f": 71, "O 2p": 26, "the rest": 2}, "shares_within_0.3_eV_of_the_conduction_band_bottom_percent": {"Eu 4f": 87, "O 2p": 11, "the rest": 2}, "shares_of_the_highest_filled_state_percent": {"Eu 4f": 65, "O 2p": 33, "the rest": 2}, "shares_of_the_lowest_empty_state_percent": {"Eu 4f": 89, "O 2p": 9, "the rest": 2}, "other_spins_edge_below_the_valence_band_top_eV": 0.66, "other_spins_edge_above_the_conduction_band_bottom_eV": 3.87, "top_and_bottom_have_opposite_spins": false}, "structure": {"cell": {"a": 14.785, "b": 23.981, "c": 5.559}, "sites": [["Na", "4b", 0.25, 0.1121, -0.0034], ["Ba", "4b", 0.25, 0.4186, 0.073], ["Ba", "8c", 0.1133, 0.2564, 0.0696], ["Eu", "4a", 0, 0, 0.6482], ["Eu", "8c", 0.0321, 0.3894, 0.6422], ["Si", "4b", 0.25, 0.1891, 0.5465], ["Si", "4b", 0.25, 0.3194, 0.6042], ["Si", "8c", 0.057, 0.151, 0.6033], ["Si", "8c", 0.1401, 0.5007, 0.5855], ["O", "4b", 0.25, 0.0147, 0.0831], ["O", "4b", 0.25, 0.19, 0.2617], ["O", "4b", 0.25, 0.251, 0.6766], ["O", "4b", 0.25, 0.3235, 0.3161], ["O", "8c", 0.0018, 0.1728, 0.8363], ["O", "8c", 0.0318, 0.1891, 0.3714], ["O", "8c", 0.0327, 0.0887, 0.5161], ["O", "8c", 0.0863, 0.0557, 0], ["O", "8c", 0.1106, 0.4741, 0.8412], ["O", "8c", 0.1164, 0.4528, 0.3842], ["O", "8c", 0.1625, 0.3445, 0.745], ["O", "8c", 0.1651, 0.157, 0.6752]], "relaxed_in": "r²SCAN", "starting_structure": "a measured one from the Crystallography Open Database"}, "ground_state": {"method": "r²SCAN", "program": "our DFT code", "energy_above_hull_meV_per_atom": 0, "magnetic_order": "ferromagnetic", "kind_of_order_is_decided_in_this_method": false}, "notes_on_the_results": {"notes": ["The highest energy at which Ba 5p holds most of the states is −10.45 eV, and the next band begins 1.55 eV above that.", "The remaining notes are on the crystal's structure and ground state.", "Its Eu has a moment of about 6 μB, which marks it as trivalent, or nearly so. The real trivalent ion has no moment in its ground state, since its orbital moment, which is left out here, cancels its spin. r²SCAN also puts its one empty majority-spin 4f level at or just above the Fermi level, which closes any real gap or makes it far too narrow.", "The magnetic order is undecided, since the lowest states are too close to rank with confidence."]}, "run_times": {"this_property": ["Our DFT code, r²SCAN single point with density of states, 2 runs (66 atoms, 108 k-points, 400-point k-mesh for the density of states, spin-polarised): 46 min each on 16 vCPUs (AMD EPYC).", "Of these, the runs added for the analysis of the shells (methods run: r²SCAN) used 12 vCPU-hours.", "Of these, the runs added for the analysis of the band edges (methods run: r²SCAN) used 12 vCPU-hours.", "A calculation may also rest on runs that weren't added for it."]}}